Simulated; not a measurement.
{"formula": "YPd2Si2", "space_group": "I4/mmm", "property": "surface energy and work function", "of": {"face": "(0 0 1)", "termination": "half a plane of Y, with Si at 1.16 Å beneath it as cut"}, "method": {"name": "r²SCAN on a slab", "program": "dft", "known_error": "In our r²SCAN tests, work functions were 0.2 eV too low on average and up to 0.7 (37 faces of 16 crystals), and five elements' mean surface energies within 21% of measurement; compounds' are untested."}, "notes": ["The surface stress is rough: in our test on one face of a metal, it went from 0.8 to 1.9 N/m with the mesh and the thickness.", "The cut leaves half of one plane on each side, and a face that ends in a whole plane can have very different values.", "The cut breaks 23.4 Y–Pd (3.23 Å), 23.4 Y–Si (3.15 Å) and 5.8 Si–Si (2.33 Å) bonds per nm², for the two new faces together.", "The slab is bare and stoichiometric. A learned potential (PET-OMat) chose its cut and starting positions, from which r²SCAN relaxed it. A reconstruction may have been missed, and no other thickness was tried."], "values": {"surface_energy_J_per_m2": 1.85, "work_function_eV": 2.89, "tensile_surface_stress_averaged_over_directions_N_per_m": 0.8, "outer_atoms_move_out_from_slab_middle_A": {"Y": -0.33}}, "structure": {"cell": {"a": 4.137, "c": 9.916}, "sites": [["Y", "2a", 0, 0, 0], ["Pd", "4d", 0, 0.5, 0.25], ["Si", "4e", 0, 0, 0.3828]], "relaxed_in": "r²SCAN", "starting_structure": "a calculated one from the Materials Project", "slab": {"atoms": 30, "thickness_A": 14.9, "surface_cell": {"a": 4.14, "b": 8.27, "gamma": 90.0}}}, "ground_state": {"method": "r²SCAN", "program": "dft", "energy_above_hull_meV_per_atom": 0, "magnetic_order": "none"}, "notes_on_the_results": {"notes": ["Another cut of this face gives 1.78 J/m², as the mean of its two sides.", "Another cut of this face gives 1.62 J/m², as the mean of its two sides."]}, "run_times": {"this_property": ["The learned potential PET-OMat, first guess at the structure, which DFT may not use (5 atoms): 10 s on 4 vCPUs (AMD EPYC).", "The learned potential PET-OMat, screening and relaxations of candidate slabs, 3 runs (at most 112 atoms): from 23 s (1 face) to 82 s (12 faces) on 16 vCPUs (Intel Xeon), summing to 2.1 min.", "r²SCAN relaxation in a fixed cell, 6 runs (cell with vacuum): from 14 s (15 atoms, 81 k-points, 4 steps) to 57 s (40 atoms, 36 k-points, 5 steps) on 16 vCPUs (AMD EPYC), summing to 3.9 min.", "r²SCAN single point, 8 runs: from 19 s (10 atoms, 1,372 k-points) to 68 s (40 atoms, 84 k-points, cell with vacuum) on 16 vCPUs (AMD EPYC), summing to 5.5 min.", "r²SCAN single point, 4 runs: from 15 s (5 atoms, 14×14×14 k-mesh) to 65 s (5 atoms, 2,548 k-points) on 4 vCPUs (AMD EPYC), summing to 2.9 min.", "Together these used 3.3 vCPU-hours.", "These runs were for 6 cuts of its faces together."]}}